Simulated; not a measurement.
{"material": "amorphous SiO₂/largely crystalline HfO₂ with an oxide layer of 75% In and 25% Sr", "family": "dipole layers between amorphous silica and largely crystalline hafnia", "design": {"dopant": "In", "codopant": "Sr", "share": 25}, "added_cations_1e14_per_cm2": {"In": 5.44, "Sr": 1.81}, "method": "Learned potentials made this structure. NEP89 quenched the two films, and PET-MAD relaxed them, and then, with every mass set to 25 u, melted the middle of the stack at 5000 K, held it at 3200 K for 4.5 ps, cooled it to 1400 K in 9 ps and then to 100 K, and relaxed it. r²SCAN at 500 eV (PAW, Γ point, dipole correction) then relaxed it for up to 12 steps, towards 0.12 eV/Å. Atoms tagged 0 stayed where the potentials put them, and those tagged 2 moved as one body. The undoped stacks' and crystalline oxides' values were calculated beforehand in the DFT code, with the same PAW files. A threshold shift is the vacuum step of a blank, which is the same stack with a layer of HfO₂, less this stack's.", "check_against_measurements": "This method missed its check: for six elements, differences between mean shifts were 0.32 V off, where 0.25 was allowed and predicting no change gives 0.44. That supports a large change's direction, and not its size. The other quantities are unchecked. No measured shift was compared for In. Measured with Sr alone, in other stacks: the most negative of five caps of unknown dose (Kirsch et al., Applied Physics Letters, 2008), whose shifts were 0.25 to 0.6 V in size (Sivasubramani et al., VLSI Symposium 2007).", "limits": "There is no silicon channel, gate metal or fixed charge, and the layer was put at the interface by hand. The potentials have no explicit long-range electrostatics. PET-MAD's energies favour large dipoles more than r²SCAN's do, so it probably exaggerates differences between layers. The slab's free faces can set its gap. The melt's height is fixed by an assumed volume for each oxide, which the added thickness mostly repeats.", "note": "This is one small glass. Its step scatters from glass to glass by 0.6 to 1.2 V, depending on the layer, so only the mean of many is a prediction. A state's shares are as the DFT code divides it among the atoms, and another division would give other shares.", "zero_of_the_shifts": "The blank only adds HfO₂ to HfO₂, which should shift nothing, yet its vacuum step lies 0.26 ± 0.05 V from that of the stack with no layer, for an unknown cause. So the zero of these shifts is unsure by about that much, and those from the blank were mostly more negative than the measured ones.", "threshold_shift_of_all_cells_V": {"mean": -0.549, "standard_error": 0.076, "cells": 127, "mean_from_the_stack_with_no_layer": -0.278}, "r2SCAN": {"vacuum_step_hafnia_less_silica_eV": -2.005, "slab_gap_eV": 3.401, "highest_filled_state_shares": {"O": 0.95, "Si": 0.03, "Hf": 0.0, "In": 0.02, "Sr": 0.0}, "lowest_empty_state_shares": {"O": 0.52, "Si": 0.04, "Hf": 0.04, "In": 0.39, "Sr": 0.01}, "threshold_shift_V": 0.082, "largest_force_left_eV_per_angstrom": 0.11, "dopants": {"In": {"effective_coordination_number": 4.76, "oxygen_bond_angstrom": 2.121, "share_of_its_oxygens_on_Si": 0.5, "share_of_its_oxygens_on_Hf": 0.57}, "Sr": {"effective_coordination_number": 4.47, "oxygen_bond_angstrom": 2.554, "share_of_its_oxygens_on_Si": 0.44, "share_of_its_oxygens_on_Hf": 0.56}}, "Si_O_Si_bridges": 40, "oxygens_on_one_Si": 16, "O_O_bonds": 0}, "structure_from_the_learned_potentials": {"cell_angstrom": [10.5, 10.5, 29.0], "elements": "O O O O O Si O Si O O O O Si O Si O Si O Si O O O O Si O Si Si Si O Si O O O Si O Si Si O Si Si O O Si O O Si O Si O O O O O O O Si Si O O O O Si O O O O O O Si O O Si O O O O Hf O Hf Hf Hf Hf O O O O O O O Hf O O O O O O Hf O Hf Hf O O O O O O Hf O O O O Hf O Hf O O O Hf O Hf O O O O Hf O O O O O Hf Hf Hf O O Hf Hf O O Hf O Hf Hf Hf O In In O O O Sr In O In O O O In Sr O O In O", "tags": "1110100010101001100111111110100100011111110100100011001110100000010000101121112222212122212111212212111121221121212122222211221222121111121121121111111111111111111", "positions_angstrom": [[4.56, 1.714, 10.285], [2.558, 7.789, 9.944], [7.463, 4.629, 12.107], [7.817, 4.798, 7.96], [9.898, 3.784, 12.08], [1.522, 1.25, 6.209], [5.402, 3.393, 7.703], [4.64, 0.647, 6.34], [7.482, 7.247, 15.988], [2.52, 8.545, 5.389], [4.068, 4.667, 9.734], [1.077, 5.396, 6.69], [4.514, 0.337, 9.416], [9.558, 6.74, 7.921], [8.636, 4.002, 6.803], [9.515, 0.859, 9.267], [2.664, 7.555, 11.553], [3.071, 0.876, 6.095], [10.462, 2.067, 8.562], [3.502, 8.67, 12.382], [1.174, 7.499, 12.165], [7.448, 6.758, 9.494], [3.396, 0.757, 12.273], [10.441, 7.33, 13.204], [9.433, 1.042, 12.066], [8.013, 9.092, 12.774], [3.15, 10.012, 13.229], [1.106, 8.886, 6.106], [9.375, 6.353, 12.487], [4.436, 5.568, 5.708], [0.708, 10.421, 5.646], [0.545, 2.844, 9.824], [4.964, 9.688, 5.706], [10.241, 6.297, 6.501], [1.336, 2.779, 5.603], [9.154, 1.972, 15.309], [3.35, 4.74, 11.177], [7.416, 1.658, 10.624], [4.359, 1.977, 11.877], [8.689, 0.699, 10.674], [1.743, 4.648, 11.128], [9.394, 5.188, 10.122], [2.011, 4.146, 6.236], [6.957, 7.802, 12.566], [1.316, 8.785, 7.733], [4.153, 4.334, 8.187], [1.503, 2.336, 12.319], [5.995, 3.208, 6.178], [0.04, 7.7, 5.723], [4.352, 5.691, 7.328], [0.318, 6.861, 14.668], [2.377, 5.884, 20.138], [7.597, 3.036, 6.073], [9.241, 5.176, 5.834], [2.996, 10.244, 9.248], [0.794, 3.335, 11.339], [8.958, 5.046, 11.683], [9.753, 3.099, 7.544], [3.603, 6.229, 11.788], [5.626, 4.54, 5.314], [3.855, 8.33, 7.628], [4.02, 8.399, 5.998], [4.667, 7.1, 5.262], [5.421, 1.825, 5.574], [1.115, 1.322, 7.754], [5.368, 9.684, 10.135], [2.792, 3.655, 7.589], [5.012, 0.698, 7.924], [2.661, 8.774, 8.65], [3.067, 4.83, 5.194], [3.978, 3.548, 12.063], [8.626, 5.834, 8.889], [4.534, 2.95, 18.564], [2.367, 0.514, 20.187], [2.28, 2.071, 23.805], [4.886, 7.638, 15.756], [4.754, 4.003, 16.556], [4.383, 8.259, 18.265], [7.529, 8.469, 23.378], [2.278, 5.882, 22.283], [0.529, 8.47, 23.381], [0.529, 3.218, 23.38], [7.53, 6.996, 21.99], [9.189, 5.765, 20.171], [0.528, 9.72, 21.796], [9.699, 0.444, 15.242], [0.53, 1.747, 21.99], [5.78, 7.324, 23.804], [0.53, 4.47, 21.798], [6.064, 0.818, 14.776], [9.277, 9.763, 23.751], [2.097, 8.526, 19.57], [5.329, 5.099, 15.052], [5.675, 2.289, 16.178], [9.278, 2.071, 23.804], [7.79, 0.185, 18.099], [4.03, 8.468, 23.381], [7.528, 1.746, 21.99], [3.868, 9.718, 19.662], [5.778, 5.882, 22.282], [8.858, 2.561, 16.759], [0.904, 5.845, 17.879], [5.806, 10.234, 16.454], [2.854, 3.325, 16.399], [2.279, 7.322, 23.806], [7.26, 2.601, 19.197], [5.778, 0.633, 22.28], [9.279, 7.322, 23.806], [5.746, 5.345, 20.204], [1.681, 9.968, 13.846], [4.027, 4.468, 21.799], [2.479, 7.088, 18.197], [7.528, 9.719, 21.794], [3.975, 9.268, 16.357], [4.027, 9.718, 21.797], [9.307, 0.462, 20.231], [2.276, 9.764, 23.754], [2.278, 0.633, 22.281], [0.529, 6.997, 21.991], [9.279, 0.634, 22.279], [5.779, 2.073, 23.805], [5.778, 4.514, 23.756], [8.173, 9.585, 11.146], [9.623, 3.542, 19.181], [7.529, 3.218, 23.381], [4.029, 1.746, 21.991], [6.98, 7.788, 18.913], [4.028, 6.995, 21.994], [7.527, 4.469, 21.797], [2.276, 4.513, 23.757], [7.55, 4.546, 19.535], [9.279, 5.883, 22.281], [6.086, 6.932, 17.404], [2.041, 3.488, 19.416], [5.747, 0.038, 19.958], [0.575, 9.925, 19.657], [3.916, 4.49, 19.682], [9.278, 4.512, 23.754], [9.657, 8.765, 18.891], [7.821, 9.397, 19.592], [5.779, 9.764, 23.754], [0.501, 4.879, 19.618], [9.088, 1.754, 18.527], [4.029, 3.218, 23.382], [7.247, 10.039, 13.785], [2.403, 1.997, 18.043], [7.558, 2.608, 12.43], [10.342, 2.828, 14.626], [3.995, 5.63, 17.906], [2.156, 8.372, 16.729], [0.932, 4.698, 15.579], [5.891, 1.276, 18.093], [9.484, 8.694, 13.345], [0.449, 1.05, 13.503], [7.754, 2.097, 14.443], [5.598, 1.817, 12.938], [6.638, 5.015, 17.754], [6.27, 6.772, 14.334], [9.732, 8.635, 16.15], [0.526, 0.91, 18.229], [4.21, 10.206, 14.477], [6.61, 8.224, 10.407], [3.66, 0.3, 17.888]]}, "structure_after_r2SCAN": {"cell_angstrom": [10.5, 10.5, 29.0], "elements": "O O O O O Si O Si O O O O Si O Si O Si O Si O O O O Si O Si Si Si O Si O O O Si O Si Si O Si Si O O Si O O Si O Si O O O O O O O Si Si O O O O Si O O O O O O Si O O Si O O O O Hf O Hf Hf Hf Hf O O O O O O O Hf O O O O O O Hf O Hf Hf O O O O O O Hf O O O O Hf O Hf O O O Hf O Hf O O O O Hf O O O O O Hf Hf Hf O O Hf Hf O O Hf O Hf Hf Hf O In In O O O Sr In O In O O O In Sr O O In O", "tags": "1110100010101001100111111110100100011111110100100011001110100000010000101121112222212122212111212212111121221121212122222211221222121111121121121111111111111111111", "positions_angstrom": [[4.643, 1.718, 10.287], [2.642, 7.795, 9.952], [7.62, 4.74, 12.14], [7.817, 4.798, 7.96], [9.973, 3.739, 12.009], [1.522, 1.25, 6.209], [5.402, 3.393, 7.703], [4.64, 0.647, 6.34], [7.951, 7.384, 15.922], [2.52, 8.545, 5.389], [4.085, 4.643, 9.737], [1.077, 5.396, 6.69], [4.55, 0.333, 9.423], [9.558, 6.74, 7.921], [8.636, 4.002, 6.803], [9.598, 0.839, 9.255], [2.851, 7.595, 11.554], [3.071, 0.876, 6.095], [10.462, 2.067, 8.562], [3.739, 8.696, 12.362], [1.385, 7.561, 12.2], [7.429, 6.744, 9.484], [3.616, 0.805, 12.364], [10.68, 7.36, 13.246], [9.574, 0.977, 12.046], [8.268, 9.145, 12.711], [3.432, 10.018, 13.27], [1.106, 8.886, 6.106], [9.648, 6.305, 12.598], [4.436, 5.568, 5.708], [0.708, 10.421, 5.646], [0.559, 2.98, 9.719], [4.964, 9.688, 5.706], [10.241, 6.297, 6.501], [1.336, 2.779, 5.603], [9.537, 2.064, 15.194], [3.433, 4.744, 11.203], [7.557, 1.674, 10.62], [4.536, 2.019, 11.878], [8.803, 0.678, 10.663], [1.823, 4.644, 11.218], [9.469, 5.299, 10.134], [2.011, 4.146, 6.236], [7.217, 7.853, 12.547], [1.316, 8.785, 7.733], [4.153, 4.334, 8.187], [1.612, 2.151, 12.006], [5.995, 3.208, 6.178], [0.04, 7.7, 5.723], [4.352, 5.691, 7.328], [0.59, 6.936, 14.717], [2.959, 6.164, 20.092], [7.597, 3.036, 6.073], [9.241, 5.176, 5.834], [3.025, 10.238, 9.271], [0.878, 3.311, 11.254], [9.12, 5.103, 11.701], [9.753, 3.099, 7.544], [3.735, 6.238, 11.773], [5.626, 4.54, 5.314], [3.855, 8.33, 7.628], [4.02, 8.399, 5.998], [4.667, 7.1, 5.262], [5.421, 1.825, 5.574], [1.115, 1.322, 7.754], [5.444, 9.703, 10.128], [2.792, 3.655, 7.589], [5.012, 0.698, 7.924], [2.661, 8.774, 8.65], [3.067, 4.83, 5.194], [4.087, 3.567, 12.089], [8.626, 5.834, 8.889], [5.084, 3.191, 18.551], [2.94, 0.806, 20.13], [2.858, 2.366, 23.755], [5.359, 7.756, 15.791], [5.151, 4.187, 16.491], [4.935, 8.464, 18.288], [8.108, 8.764, 23.328], [2.856, 6.177, 22.233], [1.107, 8.765, 23.331], [1.108, 3.513, 23.33], [8.108, 7.29, 21.94], [9.77, 6.012, 20.137], [1.107, 10.015, 21.746], [9.97, 0.503, 15.173], [1.108, 2.042, 21.941], [6.359, 7.618, 23.754], [1.108, 4.765, 21.748], [6.423, 0.962, 14.698], [9.855, 10.058, 23.702], [2.65, 8.808, 19.538], [5.708, 5.172, 14.933], [6.056, 2.457, 16.129], [9.856, 2.366, 23.754], [8.335, 0.468, 18.041], [4.608, 8.763, 23.332], [8.107, 2.041, 21.94], [4.434, 9.967, 19.621], [6.357, 6.177, 22.232], [9.337, 2.743, 16.631], [1.446, 6.119, 17.859], [6.314, 10.4, 16.384], [3.255, 3.558, 16.412], [2.857, 7.617, 23.757], [7.855, 2.878, 19.172], [6.356, 0.928, 22.23], [9.857, 7.616, 23.756], [6.323, 5.648, 20.139], [1.974, 9.966, 13.918], [4.605, 4.763, 21.749], [3.026, 7.326, 18.184], [8.107, 10.014, 21.745], [4.496, 9.432, 16.345], [4.605, 10.013, 21.747], [9.88, 0.776, 20.17], [2.855, 10.058, 23.705], [2.857, 0.928, 22.231], [1.108, 7.291, 21.941], [9.857, 0.929, 22.229], [6.357, 2.368, 23.755], [6.357, 4.809, 23.707], [8.336, 9.565, 11.062], [10.213, 3.884, 18.891], [8.107, 3.513, 23.331], [4.608, 2.041, 21.942], [7.587, 8.1, 18.82], [4.607, 7.29, 21.944], [8.105, 4.764, 21.747], [2.854, 4.808, 23.708], [8.13, 4.821, 19.472], [9.858, 6.178, 22.232], [6.621, 7.15, 17.412], [2.612, 3.75, 19.433], [6.321, 0.309, 19.91], [1.139, 10.205, 19.607], [4.498, 4.758, 19.644], [9.857, 4.807, 23.704], [10.216, 9.054, 18.867], [8.382, 9.703, 19.553], [6.358, 10.059, 23.704], [1.072, 5.132, 19.574], [9.646, 2.037, 18.434], [4.607, 3.513, 23.332], [7.508, 10.15, 13.664], [2.963, 2.224, 18.08], [7.782, 2.697, 12.363], [10.766, 2.828, 14.478], [4.554, 5.849, 17.86], [2.673, 8.605, 16.735], [1.134, 4.744, 15.684], [6.446, 1.534, 18.03], [9.732, 8.732, 13.288], [0.697, 0.965, 13.376], [8.103, 2.218, 14.381], [5.822, 1.918, 12.9], [7.229, 5.257, 17.71], [6.685, 6.839, 14.329], [10.161, 8.762, 16.167], [1.075, 1.185, 18.169], [4.561, 10.246, 14.455], [6.687, 8.245, 10.43], [4.219, 0.521, 17.861]]}, "run_times": ["melt and quench of 2 cells with the learned potential PET-MAD, 64 runs (163 atoms): 2,027 to 4,912 s each on 4 vCPUs (AMD EPYC, Intel Xeon).", "r²SCAN relaxation, 127 runs (163 atoms): 136 to 1,043 s each on 16 vCPUs (AMD EPYC, Intel Xeon).", "HSE06 single point, 4 runs (163 atoms): 420 to 833 s each on 16 vCPUs (AMD EPYC, Intel Xeon)."]}